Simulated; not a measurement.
{"formula": "TiWN2", "space_group": "P4/mmm", "property": "optical response and colour of a metal", "method": {"name": "r²SCAN", "program": "dft", "known_error": "In our tests on 21 metals, its reflectance near 633 nm missed the measured one by 4 percentage points in the median, but by 19 to 28 in copper, TiN and AuAl₂, and in an earlier test by 38 in VN."}, "notes": ["The spectrum is that of independent particles, without local fields or spin–orbit coupling. The free electrons' damping isn't calculated, but taken as 0.1 eV. The transitions between bands are smeared by 0.1 eV, and their lifetimes, which would smooth peaks and dips, are left out.", "A reflectance is a flat surface's at normal incidence, and the colour is that of its mirror reflection in daylight. They and ε are means over polarisations. The film is free-standing and has that mean ε, and the sunlight is AM1.5G. The sphere is far smaller than the wavelength, and a value for a range is a mean over photon energy.", "The lowest plasmon is taken as the first energy at which ε₁ rises through zero with an ε₂ under 2, or under 5 if that zero is sharp. The strongest peak of energy loss can lie far higher. Over 8 eV ε₁ often grazes zero, so the plasmon can be many eV wide, and another zero could have counted. Its energy hasn't been tested against measurement."], "structure": {"cell": {"a": 3.027, "c": 4.275}, "sites": [["Ti", "1a", 0, 0, 0], ["W", "1d", 0.5, 0.5, 0.5], ["N", "1b", 0, 0, 0.5], ["N", "1c", 0.5, 0.5, 0]], "relaxed_in": "r²SCAN", "starting_structure": "an ordered model of a disordered alloy, made by putting other elements into a structure from the Materials Project or the Crystallography Open Database and relaxing it with the learned potential PET-OMat"}, "values": {"unscreened_plasma_energy_of_free_electrons_eV": 8.89, "least_unscreened_plasma_energy_over_polarisations_eV": 8.32, "polarisation_of_plasmon_and_onset": "none, as they are those of the mean ε", "lowest_plasmon_eV": 16.81, "interband_onset_eV": null, "reflectance_percent": {"450 nm": 79, "550 nm": 88, "633 nm": 90, "650 nm": 90}, "permittivity_at_633_nm": {"ε1": -25, "ε2": 7.4}, "interband_ε2": {"0.5 eV": 98, "0.75 eV": 52, "1 eV": 28, "1.25 eV": 17, "1.5 eV": 13, "2 eV": 5.8, "3 eV": 2.9, "5 eV": 4.9}, "plasmonic_quality_−ε1/ε2_at_633_nm": 3.4, "colour_CIELAB": {"L*": 95, "a*": -1, "b*": 6, "C*": 7}, "sunlight_absorbed_by_an_opaque_piece_percent": 13, "daylight_through_a_10_nm_film_percent": 35, "width_of_hyperbolic_range_eV": 0.0, "absorption_of_a_small_sphere_in_water_um2_per_um3": {"400 to 700 nm": 22, "700 to 1350 nm": 1.0}, "mean_interband_ε2_from_800_to_2500_nm": 37}, "ground_state": {"method": "r²SCAN", "program": "dft", "energy_above_hull_meV_per_atom": 317, "magnetic_order": "none"}, "notes_on_the_results": {"notes": ["The free electrons' plasma energy is 8.89 eV (9.2 across c and 8.3 along c). The mean ε₁ first rises through zero at 3.87 eV, but with an ε₂ of 4.3 that is too damped to count as a plasmon. With such a loss a zero counts only if its width is under a fifth of its energy, and this one's width is 2.64 eV. The lowest zero that is sharp, or has little loss, is the plasmon at 16.81 eV.", "The mean ε₂ of the transitions between bands is already over 1 at 0.3 eV, the lowest energy that is looked at, so no onset is given. A clear window, in which it stays under 1 just above the plasmon, is looked for only where the plasmon lies under 5 eV.", "Between 0.5 and 5 eV, a small sphere of it in water absorbs with its most prominent peak at 3.18 eV, where its cross-section for each volume is 101 μm² per μm³ and ε is −3.8 + 2.7i. The sphere's plasmon needs ε₁ near −3.5 and a small ε₂.", "From 3.78 eV to 3.92 eV, ε₁ is negative for one polarisation and positive for another. But to count as hyperbolic it has to be larger in size than ε₂ in both, and no such range is 0.05 eV wide. Within that stretch it comes nearest at 3.83 eV, where ε is −0.28 + 4.6i across c and 0.21 + 3.7i along c."]}, "run_times": {"this_property": ["r²SCAN single point with independent-particle optics (4 atoms, 1,372 k-points, 25 empty bands): 3.8 min on 4 vCPUs (AMD EPYC)."]}}